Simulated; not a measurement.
{"formula": "CeS", "space_group": "Fm-3m", "property": "a structure, formation energy and energy above competing phases from up to four learned potentials", "method": {"name": "a look by learned potentials, starting from the crystal as relaxed in r²SCAN", "program": "UPET 0.3.1; MACE 0.3.16; ASE 3.30", "run_in": "the learned potential PET-OMATPES", "as_run": ["Learned potentials relaxed the crystal again, with its symmetry kept, so the structure and all values here come from their relaxations and not from DFT's. They give no moments and no gap. This is PET-OMATPES's structure."], "in_general": "Up to four learned potentials, and not DFT, relax the crystal, its elements and its likeliest competing phases: PET-MAD 1.6 and PET-OMATPES, which learned r²SCAN, and PET-OMat and MACE-MPA-0, which learned PBE. The first that suits it gives the values. None has dispersion or tells magnetic orders apart. For nine in ten dense, nonmagnetic crystals, volume was within 1% of r²SCAN's, and energy above competing phases within 25 meV per atom. ASE relaxes each structure, and our own scripts compare their energies. A gas is taken as a solid, with a fixed correction to r²SCAN's gas in the potentials that learned that functional.", "caveats": ["The ground state's runs didn't search the filling of the open d or f shell, so a state of lower energy, perhaps with a gap, may have been missed."]}, "notes": ["potential | learned from | space group | volume (Å³ per atom) | formation energy (eV per atom) | height above the lowest mixture (meV per atom)", "PET-MAD is left out, since it didn't learn Ce soundly.", "Fixed settings of the potentials' relaxations of a crystal and its competing phases, unless a run says otherwise: BFGS moves the atoms and the cell together, in steps of up to 0.15 Å, until the forces are under 0.003 eV/Å or ten energies in a row lie within 0.04 meV per atom. It stops after 300 steps, or fewer in a cell of over 20 atoms, and has then settled only if its energy moved by under 2 meV per atom in the last fifth of those steps."], "values": {"volume_in_a_learned_potential_at_its_own_relaxed_structure_in_Å³_per_atom": 24.41, "formation_energy_in_a_learned_potential_at_its_own_relaxed_structures_in_eV_per_atom": -2.33, "energy_above_competing_phases_in_a_learned_potential_at_its_own_relaxed_structures_in_meV_per_atom": -172}, "structure": {"cell": {"a": 5.808}, "sites": [["Ce", "4a", 0, 0, 0], ["S", "4b", 0.5, 0.5, 0.5]], "relaxed_in": "r²SCAN", "starting_structure": "a measured one from the Crystallography Open Database"}, "notes_on_the_results": {"notes": ["Learned potentials relaxed the crystal again, with its symmetry kept, so the structure and all values here come from their relaxations and not from DFT's. They give no moments and no gap. This is PET-OMATPES's structure.", "Relaxed CeS: space group Fm-3m, 2 atoms in the primitive cell, 24.41 Å³ per atom, 5.86 g/cm³", "{\"group\": \"Fm-3m\", \"cell\": {\"a\": 5.802}, \"sites\": [[\"Ce\", \"4a\", 0, 0, 0], [\"S\", \"4b\", 0.5, 0.5, 0.5]]}", "Neighbours: Ce has 6 S at 2.90 Å [CeS₆ octahedron]. S has 6 Ce at 2.90 Å.", "PET-OMATPES | r²SCAN | Fm-3m | 24.41 | −2.330 | −172", "PET-OMat | PBE | Fm-3m | 23.09 | −2.040 | −211", "MACE-MPA-0 | PBE | Fm-3m | 23.12 | −2.031 | −204", "Each potential's energies are on its own scale. It relaxed the elements too, and the listed phase that was likeliest to compete: one compound of another formula. In PET-OMATPES the energy above these competing phases is −172 meV per atom, which is the height above the mixture.", "In each potential, the lowest mixture is 92% Ce₅S₆ (from Alexandria, space group C2/m) and 8% elemental Ce (space group Fm-3m), by atoms.", "Relaxing the crystal took 4 steps in PET-OMATPES (from PET-OMat's result), 3 steps in PET-OMat and 3 steps in MACE-MPA-0."]}, "run_times": {"this_calculation": ["The learned potentials MACE-MPA-0, PET-OMat and PET-OMATPES, relaxation in each, 5 runs: from 12 s (1 atom) to 26 s (11 atoms) on 4 vCPUs (AMD EPYC), summing to 97 s.", "The learned potentials MACE-MPA-0, PET-MAD, PET-OMat and PET-OMATPES, relaxation in each (32 atoms): 1.9 min on 4 vCPUs (AMD EPYC).", "Together these used 14 vCPU-minutes."]}}